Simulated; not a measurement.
{"formula": "C16H20FeN14S2", "space_group": "P-1", "property": "effective masses", "method": {"name": "r²SCAN+rVV10 without spin–orbit coupling or phonons, as the bare bands' conductivity masses, averaged over each edge's carriers at 300 K", "program": "The DFT code and BoltzTraP2 26.3.1"}, "notes": ["A carrier's mass is the harmonic mean over directions.", "The distance to the next band is the least at one k-point, among the states within 0.1 eV of the edge.", "A density-of-states mass gives the effective density of states at 300 K, and can lie under the conductivity mass where a band isn't parabolic.", "Values are capped at 50 mₑ. A heavier mass is only rough, and the interpolation's noise can make it far too light.", "Coordinates of k are in the reciprocal axes of the conventional cell.", "The remaining notes are on the crystal's structure and ground state.", "The gap in r²SCAN+rVV10 is typically 20 to 30% too narrow, by our tests."], "caution": "Some of these results are doubtful; see the notes after them.", "structure": {"cell": {"a": 7.714, "b": 8.412, "c": 9.504, "alpha": 76.1, "beta": 70.48, "gamma": 63.5}, "sites": [["Fe", "1a", 0, 0, 0], ["C", "2i", 0.1286, 0.31, 0.8893], ["C", "2i", 0.1574, 0.0232, 0.248], ["C", "2i", 0.1744, 0.1722, 0.7118], ["C", "2i", 0.2258, 0.5021, 0.4166], ["C", "2i", 0.3252, 0.6871, 0.8453], ["C", "2i", 0.3519, 0.3393, 0.5037], ["C", "2i", 0.354, 0.5569, 0.2701], ["C", "2i", 0.4479, 0.7889, 0.9538], ["N", "2i", 0.0831, 0.0327, 0.1547], ["N", "2i", 0.0997, 0.1746, 0.86], ["N", "2i", 0.2144, 0.391, 0.7681], ["N", "2i", 0.2426, 0.3013, 0.6563], ["N", "2i", 0.2717, 0.8144, 0.9305], ["N", "2i", 0.3962, 0.3464, 0.1103], ["N", "2i", 0.4774, 0.4095, 0.1786], ["H", "2i", 0.0915, 0.3448, 1.0008], ["H", "2i", 0.1173, 0.4712, 0.391], ["H", "2i", 0.1443, 0.6164, 0.4826], ["H", "2i", 0.1775, 0.0834, 0.6449], ["H", "2i", 0.2289, 0.6605, 0.8025], ["H", "2i", 0.2584, 0.6653, 0.2055], ["H", "2i", 0.4078, 0.2204, 0.4473], ["H", "2i", 0.4568, 0.6017, 0.288], ["H", "2i", 0.4817, 0.3539, 0.5122], ["H", "2i", 0.4587, 0.8694, 0.0206], ["S", "2i", 0.2678, 1.0018, 0.3738]], "relaxed_in": "r²SCAN+rVV10", "starting_structure": "a measured one from the Crystallography Open Database"}, "values": {"electron_mass_mₑ": 22, "electron_masses_by_direction_mₑ": {"at 20° from the normal to the ab plane": 13, "at 12° from the normal to the ac plane": 24, "at 10° from a": "over 50"}, "electron_density_of_states_mass_mₑ": 15, "effective_density_of_conduction_states_at_300_K_per_cm3": 1.5e+21, "conduction_bottom_at": "near k = (0.28, −0.07, 0.53)", "distance_to_the_next_conduction_band_eV": 0.05, "hole_mass_mₑ": "over 50", "hole_masses_by_direction_mₑ": {"at 16° from [101]": "over 50", "at 16° from [10−1]": "over 50", "at 16° from the normal to the ac plane": "over 50"}, "hole_density_of_states_mass_mₑ": 25, "effective_density_of_valence_states_at_300_K_per_cm3": 3.1e+21, "valence_top_at": "zone-boundary point k = (0.5, 0, 0)", "distance_to_the_next_valence_band_eV": 0.0}, "ground_state": {"method": "r²SCAN+rVV10", "program": "dft", "energy_above_hull_meV_per_atom": 214, "magnetic_order": "none"}, "notes_on_the_results": {"notes": ["Electrons, whose edge lies at a point near k = (0.28, −0.07, 0.53): 12.6 mₑ at 20° from the normal to the ab plane, 23.8 at 12° from the normal to the ac plane and 62 at 10° from a, with a harmonic mean of 21.8. Their density-of-states mass, with all bands and valleys, is 15.0 mₑ. At the edge's own wavevector, the next band lies 0.15 eV higher. Among the states within 0.1 eV of the edge, that vertical distance falls to about 0.05 eV.", "Holes, whose edge lies at the zone-boundary point k = (0.5, 0, 0): 110 mₑ at 16° from [101], 210 at 16° from [10−1] and 500 at 16° from the normal to the ac plane, with a harmonic mean of 190. Their density-of-states mass, with all bands and valleys, is 25.0 mₑ. At the edge's own wavevector, the next band lies 0.04 eV lower. Among the states within 0.1 eV of the edge, that vertical distance falls to zero.", "HSE06 puts the conduction bottom at zone-boundary point k = (0.5, 0, 0.5), so the electrons' masses may differ from these.", "HSE06 puts the valence top at zone-boundary point k = (0, 0, 0.5), so the holes' masses may differ from these.", "The remaining notes are on the crystal's structure and ground state.", "Its volume ends 9% smaller than in the measured structure from which it began. The calculation leaves out thermal and zero-point expansion.", "An atom of Fe has a shortest bond of 1.91 Å, against 2.11 in the starting structure. So it may have ended in a lower spin state than the real crystal's, and then the structure, moments and gap aren't the real one's."], "on_the_method": {"known_error": "We have no test on bands as narrow as its electrons' and holes', whose masses depend strongly on the functional, and whose real carriers often hop as small polarons."}}, "run_times": {"this_property": ["r²SCAN+rVV10 single point with band energies, 5 runs (53 atoms, 18 k-points): from 8 s (bands at 1 k-point) to 47 s (bands at 320 k-points) on 16 vCPUs (AMD EPYC), summing to 2.5 min.", "BoltzTraP2, band interpolation and Boltzmann transport (53 atoms, 7 bands, 253 irreducible k-points): 6 s on 4 vCPUs (AMD EPYC).", "Together these used 40 vCPU-minutes."]}}